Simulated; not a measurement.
{"formula": "Dy2Ni3B6", "space_group": "Cmmm", "property": "surface energy and work function", "of": {"face": "(1 1 0)", "termination": "2 B, with Dy at 0.63 Å beneath it as cut"}, "method": {"name": "r²SCAN on a slab", "program": "our DFT code", "known_error": "In our r²SCAN tests on four faces of Fe and Ni, work functions were 0.25 to 1.0 eV too low, and Fe's mean surface energy matched measurement; other magnets' are untested."}, "notes": ["The slab was started in the crystal's magnetic order, and no other was tried at the face.", "The surface stress is rough: in our test on one face of a metal, it went from 0.8 to 1.9 N/m with the mesh and the thickness.", "The cut breaks 40.1 Dy–B (2.74 to 2.75 Å), 10.0 B–B (1.74 to 1.76 Å) and 10.0 Dy–Ni (2.86 Å) bonds per nm², for the two new faces together.", "The slab is bare and stoichiometric. A learned potential (PET-OMat) chose its cut and starting positions, from which r²SCAN relaxed it. A reconstruction may have been missed, and no other thickness was tried.", "The remaining notes are on the crystal's structure and ground state.", "Dy is calculated as trivalent, with its 4f electrons held in the core, so their moment and levels are left out. Its PAW file is pslibrary's, regenerated with an added f projector that was set by agreement with VASP."], "caution": "The crystal's structure or ground state is in some doubt; see the notes after the results.", "values": {"surface_energy_J_per_m2": 2.57, "work_function_eV": 4.35, "tensile_surface_stress_averaged_over_directions_N_per_m": -0.6, "outer_atoms_move_out_from_slab_middle_A": {"B": -0.16}}, "structure": {"cell": {"a": 7.694, "b": 8.627, "c": 3.455}, "sites": [["Dy", "4i", 0, 0.2249, 0], ["Ni", "2c", 0.5, 0, 0.5], ["Ni", "4g", 0.2736, 0, 0], ["B", "4h", 0.1133, 0, 0.5], ["B", "8q", 0.2344, 0.3508, 0.5]], "relaxed_in": "r²SCAN", "starting_structure": "a calculated one from the Materials Project", "slab": {"atoms": 22, "thickness_A": 11.5, "surface_cell": {"a": 3.46, "b": 5.78, "gamma": 90.0}}}, "ground_state": {"method": "r²SCAN", "program": "our DFT code", "energy_above_hull_meV_per_atom": 4, "magnetic_order_without_4f_moments": "ferromagnetic", "kind_of_order_is_decided_in_this_method": false}, "notes_on_the_results": {"notes": ["The remaining notes are on the crystal's structure and ground state.", "The magnetic order is undecided, since the lowest states are too close to rank with confidence. DFT often gives a metal weak moments, outside its 4f shells, that the real one lacks, so this one's may not be real. In the real crystal, ordered 4f spins can induce such weak moments, and set their order."]}, "run_times": {"this_property": ["The learned potential PET-OMat, first guess at the structure, which DFT may not use (11 atoms): 9 s on 4 vCPUs (AMD EPYC).", "The learned potential PET-OMat, screening and relaxations of candidate slabs, 3 runs (at most 96 atoms): from 61 s (1 face) to 4.8 min (13 faces) on 16 vCPUs (AMD EPYC), summing to 6.9 min.", "Our DFT code, r²SCAN relaxation in a fixed cell, 5 runs (spin-polarised, cell with vacuum): from 71 s (22 atoms, 77 k-points, 7 steps) to 4.1 min (66 atoms, 30 k-points, 6 steps) on 16 vCPUs (Intel Xeon), summing to 13 min.", "Our DFT code, r²SCAN single point, 9 runs: from 43 s (11 atoms, 2,048 k-points, spin-polarised) to 9.6 min (66 atoms, 64 k-points, spin-polarised, cell with vacuum) on 16 vCPUs (Intel Xeon), summing to 24 min.", "Together these used 12 vCPU-hours.", "These runs were for 4 cuts of its faces together."]}}